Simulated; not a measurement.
{"formula": "WMo2Ga8", "space_group": "C2/m", "property": "orbital make-up of the electronic states", "method": {"name": "r²SCAN, with Löwdin's projections of the states", "program": "our DFT code", "known_error": "In our tests on 61 crystals, our DFT code and VASP agreed within 0.05 eV on a centre and 1 point on a share nine times in ten, but another choice of orbitals often changes a share by 10 to 60% of itself, and typically moves a centre by 0.1 eV, or by 0.3 for an early metal's d and 0.7 for a metal's p."}, "notes": ["Our DFT code projects the states on free atoms' orbitals, made orthogonal by Löwdin's method, and our own script averages over energy, so counts and shares are approximate.", "A shell's centre is the mean energy of the middle 80% of its filled states, over all its element's atoms, and its marks are the means around their 10% and 90% points. Its count includes its share of the bonds, so a formally empty shell has one too.", "Energies are from the Fermi level, and states are counted down to −17 eV. A shell may have gaps between its marks, so its centre is a mean and needn't be a level. Weight in a distant band can pull a mark far out, and the centre too.", "Densities of states are of both spins, and are converged to about 5%, except beside narrow peaks and in dips. Those at the Fermi level are averaged over about 0.1 eV, so beside a steep edge they take in its tail.", "The rest of the states lies in shells that aren't named, such as most elements' outer s, or in no orbital, as between the atoms. Most metals' empty p shells aren't projected on, so their neighbours' counts and shares take in part of that weight.", "These states are calculated without spin–orbit coupling, which would split W 5d."], "structure": {"cell": {"a": 9.212, "b": 3.624, "c": 10.041, "beta": 99.3}, "sites": [["W", "2a", 0, 0, 0], ["Mo", "4i", 0.0952, 0, 0.6598], ["Ga", "4i", 0.1852, 0, 0.2791], ["Ga", "4i", 0.2726, 0, 0.9114], ["Ga", "4i", 0.3681, 0, 0.5416], ["Ga", "4i", 0.462, 0, 0.1792]], "relaxed_in": "r²SCAN", "starting_structure": "a calculated one from the Open Quantum Materials Database"}, "values": {"filled_shells": {"W 5d": {"electrons_per_atom": 5.3, "centre_eV": -2.61, "lower_mark_eV": -6.4, "upper_mark_eV": -0.6}, "Mo 4d": {"electrons_per_atom": 5.6, "centre_eV": -2.1, "lower_mark_eV": -5.6, "upper_mark_eV": -0.6}, "Ga 4s": {"electrons_per_atom": 1.0, "centre_eV": -6.86, "lower_mark_eV": -10.8, "upper_mark_eV": -2.4}, "Ga 4p": {"electrons_per_atom": 2.0, "centre_eV": -4.36, "lower_mark_eV": -9.4, "upper_mark_eV": -1.2}}, "states_at_the_fermi_level_per_eV_per_atom": 0.062, "mean_states_per_eV_per_atom_in_ranges_from_the_fermi_level": {"−1.5 to 0 eV": 0.55, "−0.3 to 0 eV": 0.15, "0 to 0.3 eV": 0.042, "0 to 1.5 eV": 0.34}, "shares_at_the_fermi_level_percent": {"Mo 4d": 62, "W 5d": 24, "Ga 4p": 11, "Ga 4s": 1, "the rest": 2}, "states_at_the_fermi_level_per_eV_per_atom_of_its_element": {"W 5d": 0.16, "Mo 4d": 0.21, "Ga 4s": 0.001, "Ga 4p": 0.01}}, "ground_state": {"method": "r²SCAN", "program": "our DFT code", "energy_above_hull_meV_per_atom": 84, "magnetic_order": "none"}, "notes_on_the_results": {"notes": ["Within 1.5 eV of the Fermi level the density of states, per eV and atom and averaged over about 0.1 eV, is highest (0.84) at −1.20 eV. Within 1.5 eV of the Fermi level it is lowest (0.039) at +0.15 eV."]}, "run_times": {"this_property": ["Our DFT code, r²SCAN single point with density of states (11 atoms, 484 k-points, 2,800-point k-mesh for the density of states): 1.8 min on 16 vCPUs (Intel Xeon)."]}}